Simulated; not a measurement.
{"formula": "Pb2O3", "space_group": "P2_1/c", "property": "point defect", "of": {"defect": "F on O's site", "site": ["O", "4e", 0.3677, 0.1272, 0.7621]}, "method": {"name": "r²SCAN supercell at one k-point, searched from several starting structures in PBEsol, corrected for its size, and set against HSE06's band edges", "program": "VASP 6.6.1, with our DFT code for the band edges and the permittivity, and pydefect 0.10.1 for the correction", "known_error": "Twenty donors' levels were 0.15 eV from measured ones on average, but the seven deeper than 0.1 eV were 0.4 off and the worst 1.4; formation energies were 0.5 eV off for Schottky and Frenkel pairs, nearly all in halides, and a like calculation of neutral oxygen vacancies was 0.8 eV off."}, "notes": ["Only the nearest neighbours are listed, so longer bonds may be left out.", "The remaining notes are on the crystal's structure and ground state.", "The gap in r²SCAN is typically 20 to 30% too narrow, by our tests."], "caution": "Some of these results are doubtful; see the notes after them.", "values": {"host_band_gap_eV": 2.0, "stable_charges": [1, -1], "further_charges_may_be_stable": true, "transition_levels": [{"charges": "+1/-1", "above_valence_band_eV": 1.5, "below_conduction_band_eV": 0.49}], "formation_energy_with_fermi_level_at_valence_band_top_eV": {"+1": -0.67, "-1": 2.34}, "formation_energy_with_fermi_level_in_mid_gap_eV": 0.33, "growth_for_these_energies": {"chemical_potentials_from_elements_at_0_K_eV": {"F": -2.65, "O": -0.26}, "in_equilibrium_with": ["the phases into which the crystal would decompose, in its place", "solid Pb₃O₄ from the Materials Project", "solid PbF₂ from the Materials Project"]}}, "structure": {"cell": {"a": 7.601, "b": 5.673, "c": 7.879, "beta": 113.02}, "sites": [["Pb", "4e", 0.0871, 0.2457, 0.1165], ["Pb", "4e", 0.3876, 0.7423, 0.8499], ["O", "4e", 0.0629, 0.0697, 0.3584], ["O", "4e", 0.1907, 0.5899, 0.551], ["O", "4e", 0.3677, 0.1272, 0.7621]], "relaxed_in": "r²SCAN", "starting_structure": "a calculated one from the Materials Project"}, "ground_state": {"method": "r²SCAN", "program": "our DFT code", "energy_above_hull_meV_per_atom": 9, "magnetic_order": "none"}, "notes_on_the_results": {"notes": ["Charges from +1 to −1 were calculated, in a supercell of 60 atoms whose images lie 9.5 Å apart. There, at one mean-value k-point, away from Γ, VASP relaxed eleven defect structures with PBEsol, and then, with r²SCAN, the best at each charge that the defect held. A relaxation stops, often at its first step in the second functional, once it is predicted to gain under 4 meV more in the first or 8 meV in the second, and that gain is counted. One that runs out of steps may have up to 50 meV left. The size correction (after Kumagai and Oba) uses a static permittivity of 21 to 34 by axis. Of three sites it is on the one that is lowest at a charge of +1, by 0.04 and 0.32 eV in PBEsol. Its other charges were started only there, and on another site its levels may differ.", "Aligned by the mean electrostatic potential, HSE06's valence-band top lies 0.42 eV below r²SCAN's, and its conduction-band bottom 0.18 eV above r²SCAN's, whose gap is 1.40 eV with the supercell's settings. These values leave out spin–orbit coupling, which narrows the ground state's gap by 0.02 eV. Unless it is said below, a deep level stays put while those edges move, so its depth changes by that edge's shift.", "The level (+1/−1) takes more than one electron at once, but there the charge 0 lies 0.01 eV higher with its electron self-trapped (and its self-interaction taken out), so near that a negative U isn't shown.", "At a charge of +1, it has 3 Pb at 2.25 to 2.71 Å, where O had 3 Pb at 2.11 to 2.44 Å. At a charge of −1, it has 4 Pb at 2.27 to 2.70 Å and 1 O at 2.67 Å, where O had 3 Pb at 2.11 to 2.44 Å, and lies 0.6 Å off the site.", "By these energies the crystal can't form from O₂ at 1000 K and 1 bar (−1.10 eV for O), so, of the growths that its competing phases allow, the one that needs the least of that gas is taken, whether or not it is the best. These energies put the crystal 9 meV per atom above its competing phases of other formulas, which is within the functional's error, so it is taken as level with them, which narrows the chemical potentials' range or fixes them.", "The following capture's numbers are only for information, and aren't settled, since one of its two states is never stable. At a charge of 0 the defect can capture a hole from the valence-band top, which frees 1.52 eV. The atoms then move, by 3.0 amu^½ Å in mass-weighted distance, and give 0.84 eV to phonons, so the emission peaks at 0.67 eV. Of that relaxation, 0.21 eV is the correction for the cell's size, mostly for the ions' polarisation beyond it. The motion and its forces are only those within the cell. By the forces that set off that motion, the phonons' mean energy is 48 meV, and so the Huang–Rhys factor is 18. That makes the band 0.47 eV wide at half its height in the cold, and 0.55 eV at 300 K. The two states' parabolas cross 0.13 eV up, which is the classical barrier to capture without light. Any error in HSE06's gap passes into these energies. This capture is at the level (+1/0), 1.52 eV above the valence-band top and 0.48 eV below the conduction-band bottom. That isn't among the levels above, since the state at a charge of 0 misses being stable by 0.01 eV where it comes nearest. In that state the electron traps itself. 28% of its orbital is on one Pb, with 45% in all on five O nearby. The Pb's 5 bonds to O, of 2.15 to 2.20 Å, lengthen by between 0.09 and 0.14 Å, its bond to F, of 2.25 Å, lengthens by 0.18 Å, and its bond to Pb, of 3.26 Å, lengthens by 0.06 Å.", "With the Fermi level at the valence-band top, the formation energy is 0.85 eV at a charge of 0. By these runs that charge is never stable.", "With the Fermi level less than 0.67 eV above the valence-band top its energy is below zero, so it would form until it had pushed the Fermi level back.", "The remaining notes are on the crystal's structure and ground state.", "Learned potentials relaxed some other structures of this formula and put them higher, and DFT didn't calculate them, so one may still be lower."]}, "run_times": {"this_property": ["Our DFT code, r²SCAN single point (20 atoms, 36 k-points): 13 s on 4 vCPUs (AMD EPYC).", "Our DFT code, HSE06 single point with band energies (20 atoms, 75 k-points, bands at 2 k-points): 4.9 min on 16 vCPUs (AMD EPYC).", "Our DFT code, r²SCAN single point with band energies (20 atoms, 75 k-points, bands at 4 k-points): 28 s on 4 vCPUs (AMD EPYC).", "Our DFT code, r²SCAN DFPT Γ-point phonons, permittivity and Born charges with their ground state (20 atoms, 60 k-points, further k-points of its own for the field's response): 88 s on 16 vCPUs (AMD EPYC).", "pydefect, finite-size charge corrections, 18 runs: 2 to 5 s each on 4 vCPUs (AMD EPYC), summing to 56 s.", "Its runs, timed or not, include those on the perfect crystal, and any on an element, but not those behind its hull of competing phases."]}}